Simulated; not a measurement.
{"formula": "Ba2TeSe5", "space_group": "Cm", "property": "lattice thermal conductivity", "of": {"temperature_K": 300}, "method": {"name": "the phonons' Boltzmann equation with three-phonon, four-phonon and isotope scattering, and wave-like tunnelling between branches, on forces from r²SCAN+rVV10", "program": "The DFT code, phono3py 4.13 and FourPhonon 1.3, with our own scripts for the force constants", "known_error": "In our test of r²SCAN near 300 K on 7 crystals with such strongly damped phonons, it was typically a factor of 1.4 from the measured value, and mostly too low."}, "notes": ["Te and Se are ordered here on sites with like surroundings, over which a real sample may mix them at random. The conductivity is the ordered model's. Scattering by disorder is left out, so the disordered alloy's may be several times lower, above all where it mixes unlike masses.", "The conductivity is a mean over directions, for the perfect lattice as it is at 0 K, whether or not that survives to this temperature.", "The force constants were fitted to the forces in 178 randomly displaced supercells, with Born charges found by perturbation theory with r²SCAN.", "The strongest bonds set the cubic forces' share, which says little of a loosely held atom.", "The carriers' medians are weighted by the heat that each mode carries, and that of the free path needn't be the product of the other two. These medians follow whichever modes still carry the heat, so more scattering can raise them.", "Branches are counted from the lowest at each wavevector.", "The phonons' mesh has 1,386 wavevectors, and a listed mode's share of the heat is that of all its equivalent wavevectors together. The modes nearest Γ also stand for the longer waves that the mesh misses, so their shares, and those of the lowest frequencies, depend on the mesh.", "Tunnelling between branches is in the conductivity, and is left out of the shares of the heat and of the medians.", "An element's sites are numbered in the order in which the structure lists them.", "Wavevectors q are in the reciprocal axes of the conventional cell.", "The values leave out spin–orbit coupling.", "The remaining notes are on the crystal's structure and ground state.", "Without spin–orbit coupling, a narrow gap in r²SCAN+rVV10 of a compound of Sb, Te, Hg or Tl can be too wide as well as too narrow."], "caution": "Some of these results are doubtful; see the notes after them.", "structure": {"cell": {"a": 11.495, "b": 7.514, "c": 7.654, "beta": 131.79}, "sites": [["Ba", "2a", 0, 0, 0], ["Ba", "2a", 0.5001, 0, 0.4848], ["Te", "2a", 0.1786, 0, 0.7179], ["Se", "2a", 0.6748, 0, 0.2388], ["Se", "4b", 0.2477, 0.257, 0.9993], ["Se", "4b", 0.2557, 0.2514, 0.5007]], "relaxed_in": "r²SCAN+rVV10", "starting_structure": "a calculated one from the Alexandria database"}, "values": {"conductivity_W_per_m_K": 0.83, "conductivity_by_axis_W_per_m_K": {"a": 0.75, "b": 0.95, "c": 0.85}, "principal_conductivities_W_per_m_K": [0.7, 0.85, 0.95], "isotopically_pure_conductivity_W_per_m_K": 0.84, "conductivity_in_100_nm_grains_W_per_m_K": 0.66, "conductivity_by_axis_within_one_100_nm_grain_W_per_m_K": {"a": 0.6, "b": 0.75, "c": 0.69}, "frequency_below_which_heat_is_carried_in_100_nm_grains_cm-1": {"50%": 35, "90%": 77}, "percent_of_heat_by_the_lowest_three_branches_in_100_nm_grains": 70, "lattice_thermal_diffusivity_mm2_per_s": 0.64, "isochoric_heat_capacity_MJ_per_m3_K": 1.31, "heat_carriers": {"median_free_path_nm": 16, "median_speed_km_per_s": 1.8, "median_lifetime_ps": 7.8, "percent_of_heat_capacity_that_carries_half_the_heat": 0.7}, "frequency_below_which_heat_is_carried_cm-1": {"50%": 30, "90%": 68}, "percent_of_heat_by_frequency_cm-1": {"0 to 20": 30, "20 to 30": 20, "30 to 40": 18, "40 to 50": 12, "50 to 60": 6, "60 to 70": 4, "70 to 80": 2, "80 to 90": 1, "90 to 100": 2, "over 100": 4}, "percent_of_heat_by_branch": {"1": 19, "2": 29, "3": 29, "4": 4, "5": 6, "6": 1, "7 to 24": 13}, "modes_that_carry_the_most_heat": [{"branch": 3, "at": "q = (0, 1/11, 0)", "equivalent_wavevectors": 2, "frequency_cm-1": 15, "speed_km_per_s": 3.7, "lifetime_ps": 66, "percent_of_heat": 4.2}, {"branch": 3, "at": "q = (5/63, 0, −1/9)", "equivalent_wavevectors": 2, "frequency_cm-1": 17, "speed_km_per_s": 3.4, "lifetime_ps": 45, "percent_of_heat": 3.3}, {"branch": 3, "at": "q = (1/7, 0, 0)", "equivalent_wavevectors": 2, "frequency_cm-1": 18, "speed_km_per_s": 3.1, "lifetime_ps": 47, "percent_of_heat": 3.3}, {"branch": 2, "at": "q = (5/63, 1/11, −1/9)", "equivalent_wavevectors": 4, "frequency_cm-1": 13, "speed_km_per_s": 1.9, "lifetime_ps": 63, "percent_of_heat": 2.3}, {"branch": 2, "at": "q = (1/7, 1/11, 0)", "equivalent_wavevectors": 4, "frequency_cm-1": 15, "speed_km_per_s": 2.3, "lifetime_ps": 34, "percent_of_heat": 2.0}, {"branch": 3, "at": "q = (5/63, 1/11, −1/9)", "equivalent_wavevectors": 4, "frequency_cm-1": 24, "speed_km_per_s": 3.7, "lifetime_ps": 13, "percent_of_heat": 1.8}, {"branch": 2, "at": "q = (2/9, 0, −1/9)", "equivalent_wavevectors": 2, "frequency_cm-1": 14, "speed_km_per_s": 2.1, "lifetime_ps": 55, "percent_of_heat": 1.6}, {"branch": 3, "at": "q = (1/7, 1/11, 0)", "equivalent_wavevectors": 4, "frequency_cm-1": 21, "speed_km_per_s": 3.0, "lifetime_ps": 16, "percent_of_heat": 1.6}], "heat_capacity_weighted_anharmonic_linewidth_percent_of_frequency": 4.2, "cubic_forces_at_classical_thermal_displacements_percent_of_harmonic": 25, "four_phonon_percent_of_heat_carrying_phonons_scattering": 9, "tunnelling_percent_of_conductivity": 14}, "ground_state": {"method": "r²SCAN+rVV10", "program": "dft", "energy_above_hull_meV_per_atom": 30, "magnetic_order": "none"}, "notes_on_the_results": {"notes": ["The direction of the lowest principal value lies 4° from the normal to b and c.", "The conductivity would be 9% higher without four-phonon scattering, and unchanged in the relaxation-time approximation.", "Our own correction for the longest sound waves, which phono3py's mesh samples poorly, gives 11% of the conductivity.", "The grains' walls are taken to scatter every phonon. The conductivity in grains includes 0.12 W/(m K) of tunnelling, which was calculated again with the walls' scattering added to the modes' widths. The values by axis within one grain include tunnelling.", "Tunnelling isn't calculated again for the mean values without four-phonon scattering and with one isotope of each element, but is held at 0.12 W/(m K).", "By the fitted force constants, the lowest optical mode at Γ is 37 cm⁻¹, with 74% of its kinetic energy on Ba (45% on Ba1 and 29% on Ba2) and 26% on Se (13% on Se2 and 12% on Se3); and the lowest mode of the waves that double the cell, at q = (1/2, 1/2, 1/2), is 36 cm⁻¹, with 39% of its kinetic energy on Se (29% on Se2), 39% on Ba (26% on Ba2 and 13% on Ba1) and 22% on Te. Under 40 cm⁻¹ the fit can be off by tens of cm⁻¹, and can hide a weak instability. A mode can be low because its atoms are heavy, so these shares needn't show which atom is held most loosely.", "At 300 K its phonons are strongly damped. Heat then also shifts their frequencies, which is left out, and can change the value by a third or more.", "A separate calculation of its harmonic spectrum, by frozen waves, found no imaginary mode at its own wavevectors."]}, "run_times": {"this_property": ["Drawing of randomly displaced supercells: 1 s on 4 vCPUs (AMD EPYC).", "r²SCAN+rVV10 single point, 152 runs: from 7 s (24 atoms, 12 k-points) to 62 s (24 atoms, 24 k-points) on 16 vCPUs, summing to 33 min.", "r²SCAN+rVV10 single point, 30 runs (24 atoms, 9 k-points): 22 to 28 s each on 4 vCPUs (AMD EPYC), summing to 13 min.", "r²SCAN DFPT permittivity and Born charges with their ground state (8 atoms, 180 k-points, 441-point k-mesh for the density and further k-points of its own for the field's response): 3.3 min on 16 vCPUs (AMD EPYC).", "phono3py and FourPhonon, phonon Boltzmann transport with three-phonon scattering and randomly sampled four-phonon processes, after a fit of force constants to given forces (8 atoms, 1,386 three-phonon q-points): 6.8 min on 16 vCPUs (AMD EPYC).", "Together these used 12 vCPU-hours."]}}